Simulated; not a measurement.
{"property": "binding of a point defect to a dislocation", "host": "AlAs", "host_structure": "zinc-blende", "dislocation": "30° Shockley partial", "burgers_vector": "1/6⟨112⟩, 2.32 Å long", "line": "⟨110⟩", "glide_plane": "{111}", "core": "Al core", "form": "glide set, with its core atoms paired along the line", "defect": "Ga in place of Al", "series": ["Substitutes for Al, and its vacancy, at the 30° Shockley partial (Al core) in AlAs, by defect", "Ga in place of Al at the dislocations of AlAs, by dislocation"], "definition": "The defect's energy in the perfect crystal less that at its best place found at the core, each over the same cell without it, so that a positive value means attraction. The defect is defined by the atoms added and removed, and may take any shape. The main value has the Fermi level at the middle of each method's own gap, and on each side the charge that HSE06 makes stable there, among those found. The cores' own bands keep their filling.", "cell": "A periodic cell of 576 atoms, 16.1 Å long along the line, has two straight dislocations of opposite sign, joined by a ribbon of intrinsic stacking fault. Each lies 19 Å from the nearest other, and the cell was strained to cancel its mean stress, except along the line. The two cores are chemically unlike, and can carry opposite charges, which shifts each one's electrostatic potential. One dislocation takes the defect.", "method": "Plane-wave PAW DFT in our DFT code, at 0 K, with no vibrations or spin–orbit coupling. Every run has a cutoff of 330 eV (the middle of its fade, and below the program's default for many elements), with our DFT code's larger frozen core for As, and Gaussian smearing of 0.01 eV. r²SCAN relaxed the structures, at its own lattice. The values in HSE06 and a dielectric-dependent r²SCAN hybrid (12.1% exact exchange, which is 1/ε∞ in r²SCAN) are single points on those. Each supercell's energy follows our DFT code's search for lower electronic states, magnetic ones included. The reference is a perfect supercell of 576 atoms with the same length along the line. Forces are under 0.02 eV/Å, at the k-point (¼, ¼, ¼). Charged cells have Kumagai and Oba's correction, with r²SCAN's static permittivity (a mean of 10.3), and the two cells are aligned by the potential at the atoms farthest from the cores. A charge counts only where our own test finds its carriers bound to the defect, and not spread through the cell or along a core. A carrier that only a hybrid's own relaxation would trap is missed.", "search": "At the core the learned potential PET-MAD made 62 relaxations, from unlike sites and from random leaps. At each charge of the main search another learned potential relaxed 42 starts. DFT relaxed 22 structures: the lowest of those and some sites picked for their strain or bonding, and at other charges its own lowest and some with a bond opened. The perfect crystal was searched likewise, with 3 in DFT.", "known_errors": "This kind of calculation missed its small check against measurements. In Si, r²SCAN binds neutral O 44% and neutral B 90% more strongly than measured, and neutral Au 53% more weakly, though measurements average over sites. A weaker check of sites, mostly against images of nitride alloys, passed with 9 of 10: in eight cases in GaN, AlN and diamond (four from one experiment) r²SCAN puts the solute on the observed side of the core, as its size alone would, and in GaN it picks the dislocation that gathers more Al, but not the one that gathers more Mg. Binding energies in other hosts, and the charge levels, are unchecked. In 15 repeats, a cell with 1.8 times the atoms changed r²SCAN's binding by 0.025 eV (3%) on average, and by up to 0.08 eV (20%) for a charged dopant in GaAs. In 5, a longer line changed it by 0.016 eV (1%) on average. In 29 random cases, two searches from different seeds, one twice as wide and neither with exchanges of atoms, gave main values within 0.05 eV in 25. For a vacancy and an interstitial in SiC they differed by 0.6 and 0.7 eV (19 and 66%). In 6 cases the energy at some charge differed by over 0.1 eV, so the other charges and the levels are less sure. On 67 bindings in 14 semiconductors, r²SCAN in VASP differed by 0.024 eV (2%) on average, and at most by 0.18 eV (43%), for Cu in InP. That leaves out five in which VASP ended in another spin state, and those in which it gave no value. In 58 tests of r²SCAN, PBEsol and RPBE on small cells, these settings gave forces within 0.5% of those at 600 eV with the default cores.", "charge": {"at_the_core": 0, "in_the_perfect_crystal": 0}, "binding_energy_eV": {"r²SCAN": 0.33, "HSE06": 0.28, "dielectric-dependent r²SCAN hybrid": 0.33}, "agreement": "All find attraction. They span 0.05 eV, or 16% of their mean size.", "by_charge": {"+3": {"r²SCAN at the core": "3 As at 2.38–2.39 Å, 1.0 μB, but not stable while the clean core is neutral, so the core itself may hold these carriers", "r²SCAN in the perfect crystal": "not calculated"}, "+2": {"r²SCAN at the core": "3 As + 1 Al at 2.44–2.54 Å, 0.0 μB, but not stable while the clean core is neutral, so the core itself may hold these carriers", "r²SCAN in the perfect crystal": "leaves holes in a band"}, "+1": {"r²SCAN at the core": "3 As + 1 Al at 2.45–2.53 Å, 1.0 μB, but not stable while the clean core is neutral, so the core itself may hold these carriers", "r²SCAN in the perfect crystal": "not calculated"}, "0": {"r²SCAN at the core": "3 As + 1 Al at 2.45–2.52 Å, 0.0 μB", "r²SCAN in the perfect crystal": "4 As at 2.46 Å, 0.0 μB", "binding_eV": {"r²SCAN": 0.33, "HSE06": 0.28}}, "−2": {"r²SCAN at the core": "changes the other dislocation's bonds, probably by passing carriers to it", "r²SCAN in the perfect crystal": "leaves electrons in a band"}}, "charge_levels": {"about": "Transitions between the charges that count, in eV above the perfect crystal's valence edge, so with no shallow, hydrogen-like ones. HSE06 has only the charges that r²SCAN makes stable, or nearly so, in or near its gap, at the core or in the crystal. The core's are given only within the window in which the clean core stays neutral, as judged by the clean array's bands and by opening a bond to trap two carriers.", "r²SCAN": {"crystal's_gap": 1.81, "in_the_perfect_crystal": "none found", "window": [0.69, 1.4], "at_the_core": "none found", "binding_eV_with_the_Fermi_level_at_the_window's_ends": [0.34, 0.33]}, "HSE06": {"crystal's_gap": 2.09, "in_the_perfect_crystal": "none found", "window": [0.86, 1.83], "at_the_core": "none found", "binding_eV_with_the_Fermi_level_at_the_window's_ends": [0.28, 0.28]}}, "by_place": {"about": "r²SCAN's binding at each unlike place that it relaxed, with the charge 0 there and in the perfect crystal. It leaves out 1 where the defect didn't hold that charge or the other dislocation changed, which may be lower.", "columns": ["x from the core's middle (Å)", "y", "the clean site's volume (% over the crystal's)", "nearest atoms", "binding (eV)"], "rows": [[0.1, 0.6, 0.9, "3 As + 1 Al at 2.45–2.52 Å", 0.33], [0.1, 0.6, 1.9, "3 As + 1 Al at 2.44–2.52 Å", 0.33], [-1.0, 3.8, -4.9, "4 As at 2.43–2.46 Å", 0.01], [-9.8, -9.5, 0.1, "4 As at 2.46–2.47 Å", 0.0, "between the dislocations"], [1.9, -2.9, 4.5, "4 As at 2.48–2.53 Å", -0.02]]}, "structures_in_r²SCAN": {"about": "Of the main states. Atoms are given in Å from the guest, with z along the line, and at the core y normal to {111}. The crystal's nearest neighbours are 2.46 Å apart. A Löwdin charge depends on its basis, and suits only a comparison of the two places.", "clean_core": {"period_ang": 8.03, "in_8.03_ang_of_line": {"rings_of_3_4_5_or_7_atoms": {"5": 3}, "atoms_without_their_four_usual_neighbours": {"Al bonded to 1 Al and 3 As": 2}}, "shortest_and_longest_bonds_ang": {"Al–As": [2.41, 2.56], "Al–Al": [2.59, 2.59]}, "least_and_greatest_bond_angle_deg": [87, 128]}, "at_the_core": {"ang_from_the_core's_middle": 0.6, "side": "the extra half-plane's (compressed)", "clean_site's_Voronoi_volume_percent_over_the_crystal's": 0.9, "clean_site's_neighbours": {"Al": 1, "As": 3}, "electron's_potential_energy_at_the_clean_site_over_the_far_atoms'_eV": 0.92, "nearest_atoms": "3 As + 1 Al at 2.45–2.52 Å", "ang_off_its_site": 0.11, "host_atoms_that_moved_over_0.3_bonds": 0, "Lowdin_charge_e": -0.06, "moment_added_to_the_cell_muB": 0.0, "atoms": ["Ga 0.00 0.00 0.00", "As 2.13 -1.11 0.47", "As 0.01 2.31 0.86", "As -1.98 -1.03 1.16", "Al -0.08 0.00 -2.52", "Al -3.29 -0.29 -0.81", "Al -1.14 3.16 -1.10", "Al 3.25 -0.30 -1.56", "As -2.20 -1.10 -2.86", "Al 2.29 3.08 0.69", "As -0.04 2.36 -3.14", "Al 1.81 -3.52 0.05", "Al 3.18 -0.24 2.51", "As -3.39 2.19 -0.96", "As 1.94 -1.05 -3.55", "Al -1.82 -3.46 1.53", "As 3.39 2.18 -1.34", "As -0.57 -4.26 -0.40", "Al -1.15 3.07 2.87"]}, "in_the_perfect_crystal": {"nearest_atoms": "4 As at 2.46 Å", "ang_off_its_site": 0.0, "host_atoms_that_moved_over_0.3_bonds": 0, "Lowdin_charge_e": 0.12, "moment_added_to_the_cell_muB": 0.0, "relaxation_volume_from_the_cell's_pressure_ang3": -0.2, "atoms": ["Ga 0.00 0.00 0.00", "As 0.00 2.46 0.00", "As -2.32 -0.82 0.00", "As 1.16 -0.82 -2.01", "As 1.16 -0.82 2.01", "Al 2.32 3.28 0.00", "Al 3.48 0.00 -2.01", "Al 3.48 0.00 2.01", "Al 1.16 -3.28 -2.01", "Al 1.16 -3.28 2.01", "Al -1.16 3.28 2.01", "Al -3.48 0.00 2.01", "Al -2.32 -3.28 0.00", "Al -1.16 3.28 -2.01", "Al -3.48 0.00 -2.01", "Al 0.00 0.00 -4.02", "Al 0.00 0.00 4.02"]}}, "run_times": ["r²SCAN relaxation of the host alone in the dipole's cell, with a search for lower electronic states, in our DFT code (576 atoms): 28 s on one H100.", "a search of a defect's sites and shapes, with the learned potential PET-MAD, 2 runs (576 atoms): 207 to 209 s each on 16 vCPUs (AMD EPYC).", "r²SCAN relaxation of the defect in the dipole's cell, with a search for lower electronic states, in our DFT code, 22 runs (576 atoms): 29 to 141 s each on one H100.", "relaxations with a learned potential, and not DFT, 8 runs (576 atoms): 4 to 9 s each on one shared H100.", "r²SCAN relaxation of the host after the guest has left, in the dipole's cell, with a search for lower electronic states, in our DFT code, 2 runs (576 atoms): 39 to 44 s each on one H100.", "HSE06 single point of the defect in the dipole's cell, with a search for lower electronic states, in our DFT code, 4 runs (576 atoms): 49 to 50 s each on one H100.", "HSE06 single point of the host alone in the dipole's cell, with a search for lower electronic states, in our DFT code (576 atoms): 48 s on one H100.", "r²SCAN relaxation of carriers that the clean core traps, in the dipole's cell, with a search for lower electronic states, in our DFT code, 2 runs (576 atoms): 27 to 141 s each on one H100.", "HSE06 single point of carriers that the clean core traps, in the dipole's cell, with a search for lower electronic states, in our DFT code (576 atoms): 49 s on one H100.", "dielectric-dependent r²SCAN hybrid single point of the defect in the dipole's cell, with a search for lower electronic states, in our DFT code (576 atoms): 70 s on one H100.", "dielectric-dependent r²SCAN hybrid single point of the host alone in the dipole's cell, with a search for lower electronic states, in our DFT code (576 atoms): 67 s on one H100.", "r²SCAN relaxation of the host alone in the perfect supercell, with a search for lower electronic states, in our DFT code (576 atoms): 24 s on one H100.", "r²SCAN relaxation of the defect in the perfect supercell, with a search for lower electronic states, in our DFT code, 3 runs (576 atoms): 27 to 36 s each on one H100.", "HSE06 single point of the defect in the perfect supercell, with a search for lower electronic states, in our DFT code (576 atoms): 49 s on one H100.", "HSE06 single point of the host alone in the perfect supercell, with a search for lower electronic states, in our DFT code (576 atoms): 50 s on one H100.", "dielectric-dependent r²SCAN hybrid single point of the defect in the perfect supercell, with a search for lower electronic states, in our DFT code (576 atoms): 71 s on one H100.", "dielectric-dependent r²SCAN hybrid single point of the host alone in the perfect supercell, with a search for lower electronic states, in our DFT code (576 atoms): 72 s on one H100."]}